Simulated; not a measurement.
{"formula": "Sc4Se5S", "space_group": "C2/m", "property": "electric field gradients and quadrupole couplings", "method": {"name": "r²SCAN", "program": "dft", "known_error": "In our tests on 74 crystals, 83 quadrupole couplings of various elements lay typically 10% from the measured ones, and within 25% four times in five, though small ones can be far off."}, "notes": ["The gradients are for atoms at rest. Vzz is the tensor's principal value of largest size. A coupling is the size of eQVzz/h, for the isotope's tabulated quadrupole moment Q (Stone, IAEA, INDC(NDS)-0833, 2021). A site's number counts its element's sites in the structure's order."], "caution": "Some of these results are doubtful; see the notes after them.", "values": {"sites": {"Sc1": {"Vzz_1e21_V_per_m2": 3.73, "asymmetry": 0.01, "Vzz_axis": "along its bonds to S and Se", "isotope": "45Sc", "quadrupole_coupling_size_MHz": 19.8, "highest_NQR_line_MHz": 4.25}, "Sc2": {"Vzz_1e21_V_per_m2": -4.65, "asymmetry": 0.04, "Vzz_axis": "towards a neighbouring Se", "isotope": "45Sc", "quadrupole_coupling_size_MHz": 24.7, "highest_NQR_line_MHz": 5.3}, "Se1": {"Vzz_1e21_V_per_m2": -14.3, "asymmetry": 0.07}, "Se2": {"Vzz_1e21_V_per_m2": 3.98, "asymmetry": 0.5}, "Se3": {"Vzz_1e21_V_per_m2": 2.31, "asymmetry": 0.65}, "S": {"Vzz_1e21_V_per_m2": -1.99, "asymmetry": 0.32, "isotope": "33S", "quadrupole_coupling_size_MHz": 3.35, "highest_NQR_line_MHz": 1.7}}}, "structure": {"cell": {"a": 16.613, "b": 3.817, "c": 7.738, "beta": 104.06}, "sites": [["Sc", "4i", 0.1722, 0, 0.601], ["Sc", "4i", 0.4968, 0, 0.2436], ["Se", "2a", 0, 0, 0], ["Se", "4i", 0.3368, 0, 0.6539], ["Se", "4i", 0.3376, 0, 0.171], ["S", "2c", 0, 0, 0.5]], "relaxed_in": "r²SCAN", "starting_structure": "a calculated one from the Alexandria database"}, "ground_state": {"method": "r²SCAN", "program": "dft", "energy_above_hull_meV_per_atom": 91, "magnetic_order": "none"}, "notes_on_the_results": {"notes": ["At Se1, Se2, Se3 and S, a coarser mesh of k-points may change the gradient by up to a quarter, or by 0.04 × 10²¹ V/m² where it is small.", "The remaining notes are on the crystal's structure and ground state.", "The ground state's bands, in r²SCAN, touch or overlap only slightly, and that functional can close a real gap."]}, "run_times": {"this_property": ["r²SCAN single point with electric field gradients, 2 runs (10 atoms): 21 s (972 k-points) and 35 s (1,728 k-points) on 16 vCPUs (AMD EPYC)."]}}